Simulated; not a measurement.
{"step": "AlH(dmap)* → Al(dmap)* + H*", "abbreviations": {"dmap": "1-dimethylamino-2-propoxide, C5H12NO"}, "face": "Cu(111)", "about": "Part of a network of reactions for the thermal atomic layer deposition of Cu on itself. The slab was cut from the crystal at rev-vdW-DF2's lattice (a = 3.608 Å), and is 6.2 Å thick, with its lowest 50% of atoms held. In rev-vdW-DF2's tests of this slab with Cl, CO and an adatom, a finer k-mesh than the energies' moved an energy of adsorption by up to 0.02 eV (1.4%), a wider cell (where the site was the same) by 0.03 eV (2.2%), and more held layers by 0.04 eV (3.0%), where the percentages are of those energies' mean size.", "method": "Plane-wave PAW DFT in our DFT code. rev-vdW-DF2 made the structures and vibrations, from starts that learned potentials proposed, and r²SCAN+rVV10, optB88-vdW and RPBE are single points on those structures. optB88-vdW is close kin to rev-vdW-DF2, so their agreement shows little, and RPBE has no dispersion, so it binds large fragments too weakly. A star marks what is adsorbed. Each fragment is alone in its cell on a clean face, where a film that grows is crowded and rough. Energies are electronic, with no zero-point energy unless they say so. The slab is Cu64, with its lowest 32 atoms held, in a cell of 0.90 nm² by 25 Å, with a dipole correction. Its k-mesh is 2×2 shifted for structures and 4×4 shifted for energies, which are extrapolated from a Gaussian smearing of 0.2 eV. Each energy had a search for lower electronic states. rev-vdW-DF2's also tested for a magnet, and the other methods have spin only where it found one. Wavenumbers are with the slab held still, so by the reduced mass the stretch of a bond to one of its atoms is too low, by up to about half where that atom is much the lighter. Reactants and products are each at their lowest found, and apart, from runs that aren't among those timed here. Atoms count as bonded within 1.22 times the sum of their covalent radii plus 0.1 Å, and hollows of different stacking aren't told apart.", "search": "The learned potential PET-MAD began 18 scans and 40 guesses with the bonds half made, and refined the lowest, which it also tried at 24 other places. Another learned potential climbed from 32 copies of the lowest tops. DFT tried 4 of the lowest paths, and a lower one may exist. Moves between sites and conformers are taken to be faster than the step. One calculator jumped between all these structures, which is the likely cause of any warning on its trajectory's energy.", "known_errors": ["Against 15 barriers of small molecules on Ru, Rh, Ir and NiAl, derived from measurements (three are those of functionals that match molecular beams, one of them RPBE), the mean absolute error was 0.41 eV (46% of the mean size) in rev-vdW-DF2, 0.50 (55%) in r²SCAN+rVV10, 0.35 (39%) in optB88-vdW and 0.16 (18%) in RPBE. On average rev-vdW-DF2 put the 7 from the gas 0.56 eV (77%) too low, the 5 splittings on the surface 0.29 eV (31%) too low and the 3 recombinations 0.28 eV (22%) too high. In rev-vdW-DF2, 29 differences between them of over 0.2 eV (0.87 on average) were 58% off, and 86% had the right sign. So rev-vdW-DF2 missed our pass mark (0.2 eV and 25%, with differences under 50% off and 85% right in sign). RPBE met it. Trends between faces are barely tested. No measured case had a halogen, a precursor or a large ligand, or was on Mo or a silicide.", "In all 26 whole reactions that were checked against tabulated enthalpies (of metal halides, carbonyls and RuO₄), all four methods put the way from the gaseous precursor to the film too far uphill, by a mean 1.6 to 1.9 eV a molecule (47% to 57% of the mean size). Their spread doesn't show this error, and how it's shared among the steps is unknown.", "A random 162 steps were searched again on PET-MAD alone, about three times as hard and from another seed. In rev-vdW-DF2 its top was over 0.1 eV lower (about 14% of a typical barrier) in 24, and that much higher in 11. Only 10 of the lower ones were converged saddles that lead to the products, and those were at most 0.5 eV lower.", "As a test of the program alone, VASP made r²SCAN+rVV10 single points on the same structures for 1099 steps of smaller fragments without spin. Its barriers differed from our DFT code's by a mean 0.004 eV (0.6% of their mean size), and by at most 0.03."], "outcome": "The top is a saddle that was converged on DFT's forces, with a negative curvature along its mode. DFT relaxations from its two sides gave the structures before and after it. Those could stop at 0.05 eV/Å, so either may be a shelf and no true minimum.", "top_above_the_reactants_eV": {"rev-vdW-DF2": 0.07, "r²SCAN+rVV10": 0.07, "optB88-vdW": 0.1, "RPBE": 0.08, "range": "0.03 eV, of values near zero (0.03 eV without RPBE)"}, "reaction_energy_eV": {"rev-vdW-DF2": -0.14, "r²SCAN+rVV10": -0.15, "optB88-vdW": -0.11, "RPBE": -0.2, "range": "0.09 eV, 60% of their mean size (0.04 eV without RPBE)", "signs": "agree"}, "rates": {"about": "By transition-state theory, at kT/h over the highest in free energy of the top and the two sides, with no tunnelling, diffusion or count of equivalent paths. Where two fragments meet, a constant is per site, and is to be multiplied by both coverages. The adsorbate's atoms vibrate harmonically on a rigid slab, with imaginary modes and those under 50 cm⁻¹ raised to that, which understates the entropy of what is loosely bound.", "°C": [200, 300, 400], "forward": {"rev-vdW-DF2_zero_point_change_to_the_top_eV": -0.06, "rev-vdW-DF2_prefactor_over_the_top_at_300_°C_per_s": "1.4e+13", "log10_rate_constant_per_s": {"rev-vdW-DF2": [13.0, 13.0, 13.1], "r²SCAN+rVV10": [13.0, 13.1, 13.1], "optB88-vdW": [12.7, 12.8, 12.9], "RPBE": [12.9, 13.0, 13.1], "range": [0.3, 0.3, 0.2], "range_without_RPBE": [0.3, 0.3, 0.2]}}, "backward": {"rev-vdW-DF2_zero_point_change_to_the_top_eV": -0.06, "rev-vdW-DF2_prefactor_over_the_top_at_300_°C_per_s": "1.2e+13", "log10_rate_constant_per_s": {"rev-vdW-DF2": [11.3, 11.7, 11.9], "r²SCAN+rVV10": [11.3, 11.6, 11.9], "optB88-vdW": [11.3, 11.7, 12.0], "RPBE": [10.6, 11.1, 11.5], "range": [0.7, 0.6, 0.5], "range_without_RPBE": [0.0, 0.1, 0.1]}}}, "in_rev-vdW-DF2": {"apart": {"AlH(dmap)*": "Al to 3 Cu; H to 1 Cu", "Al(dmap)*": "Al to 3 Cu", "H*": "H to 3 Cu"}, "along_the_path": {"before": {"eV_against_the_top_on_the_structures_mesh": -0.07, "parting_Al1–H21_Å": 1.8, "bonded": "Al to 3 Cu; H to 1 Cu"}, "top": {"eV_against_the_top_on_the_structures_mesh": 0.0, "parting_Al1–H21_Å": 2.11, "bonded": "Al to 3 Cu; H to 1 Cu"}, "after": {"eV_against_the_top_on_the_structures_mesh": -0.2, "parting_Al1–H21_Å": 3.32, "bonded": "Al to 3 Cu; H to 3 Cu"}}, "at_the_top": {"bonds_to_the_slab_Å": {"Al1–Cu(s)": [2.36, 2.52, 2.57], "H21–Cu(s)": [1.61]}, "own_bonds_Å": {"C2–C6": 1.52, "Al1–O8": 1.75, "C6–O8": 1.41, "C6–C9": 1.53, "Al1–N12": 2.09, "C9–N12": 1.49, "N12–C13": 1.49, "N12–C17": 1.48}, "bader_charge_e": 0.68, "bader_charges_e": {"Al1": 1.92, "C2": 0.03, "C6": 0.56, "O8": -1.32, "C9": 0.28, "N12": -1.12, "C13": 0.27, "C17": 0.28}, "work_function_eV": {"clean": 5.02, "with_it": 3.27}, "d_band_centre_of_the_bonded_atoms_when_clean_eV": -2.44, "largest_move_of_a_slab_atom_Å": 0.08, "wavenumbers_cm-1": "411i 36 41 45 66 89 122 147 148 228 237 251 257 277 297 301 344 395 435 473 487 547 698 816 857 911 936 981 1000 1065 1079 1086 1118 1164 1170 1224 1256 1293 1318 1346 1354 1386 1401 1411 1421 1426 1430 1441 1445 1448 1451 2838 2907 2914 2920 2939 2973 2975 2999 3007 3024 3028 3033", "structure_Å": "Al1 0.00 0.00 1.99; C2 -0.77 1.73 5.44; H3 -1.81 2.06 5.39; H4 -0.13 2.54 5.05; H5 -0.51 1.55 6.50; C6 -0.59 0.48 4.60; H7 -1.24 -0.32 5.02; O8 -0.95 0.72 3.26; C9 0.87 0.01 4.63; H10 1.52 0.88 4.46; H11 1.15 -0.47 5.58; N12 1.12 -0.93 3.49; C13 0.51 -2.26 3.75; H14 -0.58 -2.16 3.89; H15 0.69 -2.91 2.89; H16 0.95 -2.71 4.66; C17 2.57 -1.09 3.28; H18 2.74 -1.80 2.45; H19 3.02 -0.13 3.01; H20 3.05 -1.49 4.19; H21 1.46 1.40 1.38; Cu(s) -0.21 -1.60 0.05; Cu(s) -1.50 0.59 -0.02; Cu(s) 1.12 0.63 0.00"}}, "run_times": ["a search for a fragment's poses with the learned potential PET-MAD (85 atoms): 858 s on 16 vCPUs (AMD EPYC).", "a search for a step's saddles with the learned potential PET-MAD (85 atoms): 713 s on 16 vCPUs (AMD EPYC).", "rev-vdW-DF2 search for a saddle and its ends in our DFT code, with the learned potential PET-MAD choosing the steps, 2 runs (85 atoms): 282 to 1,390 s each on 16 vCPUs (AMD EPYC, Intel Xeon).", "rev-vdW-DF2 relaxation of a slab in our DFT code (64 atoms): 33 s on 16 vCPUs (AMD EPYC).", "rev-vdW-DF2 single point on a slab in our DFT code, with a search for lower electronic states, 3 runs (64 to 85 atoms): 22 to 649 s each on 16 vCPUs (AMD EPYC, Intel Xeon).", "r²SCAN+rVV10 single point on a slab in our DFT code, with a search for lower electronic states, 2 runs (64 to 85 atoms): 210 to 342 s each on 16 vCPUs (AMD EPYC).", "optB88-vdW single point on a slab in our DFT code, with a search for lower electronic states, 2 runs (64 to 85 atoms): 73 to 114 s each on 16 vCPUs (AMD EPYC, Intel Xeon).", "RPBE single point on a slab in our DFT code, with a search for lower electronic states, 2 runs (64 to 85 atoms): 50 to 92 s each on 16 vCPUs (AMD EPYC).", "searches for saddles and their ends with a learned potential, and not DFT (85 atoms): 8 s on one shared H100.", "rev-vdW-DF2 force constants of an adsorbate by finite differences in our DFT code, 4 runs (85 atoms): 537 to 1,534 s each on 16 vCPUs (AMD EPYC, Intel Xeon)."]}